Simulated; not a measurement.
{"formula": "BaPtSi3", "space_group": "I4mm", "property": "surface energy and work function", "of": {"face": "(0 0 1)", "terminations": ["Ba, with Si at 1.08 Å beneath it as cut", "Pt, with 2 Si at 1.08 Å beneath it as cut"]}, "method": {"name": "r²SCAN on a slab", "program": "dft", "known_error": "In our r²SCAN tests, work functions were 0.2 eV too low on average and up to 0.7 (37 faces of 16 crystals), and five elements' mean surface energies within 21% of measurement; compounds' are untested."}, "notes": ["The surface stress is rough: in our test on one face of a metal, it went from 0.8 to 1.9 N/m with the mesh and the thickness.", "The cut breaks 20.4 Ba–Pt (3.47 Å), 20.4 Ba–Si (3.40 Å) and 5.1 Pt–Si (2.58 Å) bonds per nm², for the two new faces together.", "The slab's two sides differ, so its energy and stress are their means, and any pair of numbers is in the order of the terminations.", "The slab is bare and stoichiometric. A learned potential (PET-OMat) chose its cut and starting positions, from which r²SCAN relaxed it, with its middle held. A reconstruction may have been missed, and no other thickness was tried.", "The values leave out spin–orbit coupling."], "caution": "Some of these results are doubtful; see the notes after them.", "structure": {"cell": {"a": 4.423, "c": 10.081}, "sites": [["Ba", "2a", 0, 0, 0], ["Pt", "2a", 0, 0, 0.3513], ["Si", "2a", 0, 0, 0.6074], ["Si", "4b", 0, 0.5, 0.2444]], "relaxed_in": "r²SCAN", "starting_structure": "a calculated one from the Materials Project", "slab": {"atoms": 15, "thickness_A": 15.1, "surface_cell": {"a": 4.42, "b": 4.42, "gamma": 90.0}}}, "values": {"mean_surface_energy_J_per_m2": 1.03, "work_function_eV": [2.01, 4.96], "mean_tensile_surface_stress_averaged_over_directions_N_per_m": 0.6, "outer_atoms_move_out_from_slab_middle_A": [{"Ba": -0.04}, {"Pt": -0.14}]}, "ground_state": {"method": "r²SCAN", "program": "dft", "energy_above_hull_meV_per_atom": 14, "magnetic_order": "none"}, "notes_on_the_results": {"notes": ["The final run, on a finer mesh than the relaxation's, leaves forces of up to 0.09 eV/Å, so the moves are rough.", "Another cut of this face gives 0.96 J/m², as the mean of its two sides."]}, "run_times": {"this_property": ["The learned potential PET-OMat, first guess at the structure, which DFT may not use (5 atoms): 10 s on 4 vCPUs (AMD EPYC).", "The learned potential PET-OMat, screening and relaxations of candidate slabs, 4 runs (at most 112 atoms): from 25 s (1 face) to 3.8 min (12 faces) on 16 vCPUs (AMD EPYC), summing to 5.2 min.", "r²SCAN relaxation in a fixed cell, 5 runs (cell with vacuum, 5 steps): from 13 s (15 atoms, 81 k-points) to 79 s (40 atoms, 35 k-points) on 16 vCPUs (AMD EPYC), summing to 3.5 min.", "r²SCAN single point, 6 runs: from 23 s (10 atoms, 1,053 k-points) to 75 s (40 atoms, 70 k-points, cell with vacuum) on 16 vCPUs (AMD EPYC), summing to 4.4 min.", "r²SCAN single point, 4 runs: from 27 s (5 atoms, 13×13×13 k-mesh) to 53 s (5 atoms, 2,340 k-points) on 4 vCPUs (AMD EPYC), summing to 2.9 min.", "Together these used 3.7 vCPU-hours.", "These runs were for 5 cuts of its faces together."]}}